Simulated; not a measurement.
{"formula": "La8NiRuRh2", "space_group": "P2/m", "property": "electric field gradients and quadrupole couplings", "method": {"name": "r²SCAN", "program": "our DFT code", "known_error": "In our tests on 74 crystals, 83 quadrupole couplings of various elements lay typically 10% from the measured ones, and within 25% four times in five, though small ones can be far off."}, "notes": ["The gradients are for atoms at rest. Vzz is the tensor's principal value of largest size. A coupling is the size of eQVzz/h, for the isotope's tabulated quadrupole moment Q (Stone, IAEA, INDC(NDS)-0833, 2021). A site's number counts its element's sites in the structure's order.", "The gradient at Ni is less sure than the known error says. In our repeats of gradients over 0.3 × 10²¹ V/m² that passed our other checks, our DFT code's and VASP's sizes differed by over a quarter at 17 of 48 sites of Ni and 12 of 44 of Ir, against 4% of all others."], "caution": "Some of these results are doubtful; see the notes after them.", "structure": {"cell": {"a": 6.778, "b": 8.469, "c": 6.812, "beta": 90.62}, "sites": [["La", "2m", 0.2874, 0, 0.675], ["La", "2n", 0.2813, 0.5, 0.6757], ["La", "4o", 0.2115, 0.2504, 0.1706], ["Ni", "1a", 0, 0, 0], ["Ru", "1b", 0, 0.5, 0], ["Rh", "2l", 0.5, 0.2492, 0.5]], "relaxed_in": "r²SCAN", "starting_structure": "a calculated one from the Alexandria database"}, "values": {"sites": {"La1": {"Vzz_1e21_V_per_m2": 4.85, "asymmetry": 0.93, "Vzz_axis": "at 90° to its shortest bond (to Rh)", "isotope": "139La", "quadrupole_coupling_size_MHz": 24.2, "highest_NQR_line_MHz": 4.7}, "La2": {"Vzz_1e21_V_per_m2": 4.08, "asymmetry": 0.02, "Vzz_axis": "at 86° to its shortest bond (to Rh)", "isotope": "139La", "quadrupole_coupling_size_MHz": 20.3, "highest_NQR_line_MHz": 4.35}, "La3": {"Vzz_1e21_V_per_m2": -2.76, "asymmetry": 0.93, "Vzz_axis": "towards a neighbouring Ni", "isotope": "139La", "quadrupole_coupling_size_MHz": 13.7, "highest_NQR_line_MHz": 2.67}, "Ni": {"Vzz_1e21_V_per_m2": -4.27, "asymmetry": 0.82, "isotope": "61Ni", "quadrupole_coupling_size_MHz": 16.7, "highest_NQR_line_MHz": 9.24}, "Ru": {"Vzz_1e21_V_per_m2": -4.89, "asymmetry": 0.94, "isotope": "101Ru", "quadrupole_coupling_size_MHz": 54.4, "highest_NQR_line_MHz": 14.5}, "Rh": {"Vzz_1e21_V_per_m2": -5.57, "asymmetry": 0.79}}}, "ground_state": {"method": "r²SCAN", "program": "our DFT code", "energy_above_hull_meV_per_atom": 43, "magnetic_order": "none"}, "notes_on_the_results": {"notes": ["At Ni, Ru and Rh, a coarser mesh of k-points may change the gradient by up to a quarter, or by 0.04 × 10²¹ V/m² where it is small.", "Where the asymmetry is near 1, Vzz's sign and axis say little."]}, "run_times": {"this_property": ["Our DFT code, r²SCAN single point with electric field gradients, 2 runs (12 atoms): 23 s (240 k-points) and 45 s (490 k-points) on 16 vCPUs (AMD EPYC)."]}}